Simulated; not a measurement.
{"property": "adsorption energy", "adsorbate": "AlEt3", "adsorbate_name": "triethylaluminium", "adsorbate_formula": "C6H15Al", "surface": "bare amorphous InGaZnO₄", "series": ["Adsorption of compounds of Al on bare amorphous InGaZnO₄, changing the ligands", "Adsorption of the compounds MEt3 on bare amorphous InGaZnO₄, changing the central atom M"], "definition": "The energy of the slab with one adsorbate, less those of the relaxed clean slab and the free adsorbate, so that a negative one means binding. It has no zero-point, thermal or spin–orbit term.", "method": "Plane-wave PAW DFT, with a dipole correction and Gaussian smearing of 0.01 eV, extrapolated to none. r²SCAN+rVV10 relaxed the slabs at a cutoff of 570 eV with the Γ point. rev-vdW-DF2, RPBE-D3, HSE06-D3 and ωB97M-V are self-consistent single points on those structures, at 510 eV (570 for ωB97M-V). D3 is the dftd3 library's, with zero damping for RPBE and Becke–Johnson damping for HSE06. The free adsorbate is in a box, at Γ, relaxed from a conformer that the learned potential OrbMol chose. The DFT code's cutoffs are the middle of a smooth edge, and its single points have its search for lower electronic states. The slab's runs have no spin, and that with the adsorbate was tested for a magnetic state.", "slab": "The slab was cut from a glass that the learned potential PET-MAD-S 1.6 quenched from the melt, and that r²SCAN+rVV10 relaxed to zero stress. Its lower part is held, and carries three split water molecules. That potential placed the water, and annealed the slab, and r²SCAN+rVV10 then chose among several forms. Its cell has 51 O, 12 Zn, 12 In, 12 Ga and 6 H, and one adsorbate on one side, which is 0.86 per nm².", "search": "The learned potential PET-MAD with D3 and another learned potential proposed poses from 240 starts and 48 further moves. DFT took a few steps in 13 trials, and went on to relax 6. The search was for the whole molecule, and didn't look for its reactions, whose products may lie much lower. Starts were put in contact, so a barrier may lie between the gas and a structure here.", "known_errors": "Against 25 measured energies of small molecules on bare MgO, TiO₂ and ZnO, r²SCAN+rVV10 passed our check. It missed them by 0.12 eV on average (20% of their mean), always binding too strongly, and changes between like cases by 0.08 eV (23%). The other methods' errors in the energies were 9% in rev-vdW-DF2, 17% in RPBE-D3, 24% in HSE06-D3 and 19% in ωB97M-V. None of those adsorbates had Al, so this case counts as unchecked. In 76 adsorptions of molecules on silicon and, less often, its oxide and nitride, mostly weak ones, the mean differences from our values corrected to CCSD(T) were 8% (0.05 eV) for r²SCAN+rVV10, 10% for rev-vdW-DF2, 12% for ωB97M-V, 15% for RPBE-D3 and 17% for HSE06-D3. In 70 random cases, two searches that were at least as thorough as this one differed by over 0.05 eV in five (by up to 1.2 eV, or about 50%), and in a sixth only one of them found a minimum with the molecule whole. So a lower structure is missed in a few per cent or more. In 25 cases, 1.3 to 2 times the area moved the energy by 0.02 eV on average (1%), and 0.19 at most. In 27 cases on nine crystalline faces, a slab half as thick again moved it by 0.01 eV on average (1%) and 0.08 at most, but on rutile TiO₂(110) the thickness moved it by up to 0.3 eV (12%). ", "notes": ["This is one patch of 1.2 nm² of one glass, whose sites differ from each other and from other patches'.", "The energies count from a single molecule, but its vapour can be largely dimers or larger clusters, from which it would bind less strongly."], "adsorption_energy_eV": {"r²SCAN+rVV10": -2.79, "rev-vdW-DF2": -2.2, "RPBE-D3": -2.25, "HSE06-D3": -2.75, "ωB97M-V": -2.77}, "agreement": "The 5 functionals agree on the sign. They span 0.59 eV, or 21% of r²SCAN+rVV10's value.", "lower_product_from_another_start": {"about": "So in r²SCAN+rVV10 the whole adsorbate is at best metastable. The barrier to this wasn't calculated and may be high, and other products may lie lower.", "binding": "It is split into C4H10Al (bonded to the surface's O) and C2H5 (bonded to the surface's Ga). Within the adsorbate 1 Al–C bond opened. Within the slab 1 Ga–O bond opened and 1 Zn–O bond formed.", "energy_from_the_same_zero_eV": {"r²SCAN+rVV10": -4.35, "rev-vdW-DF2": -3.75, "RPBE-D3": -3.7, "HSE06-D3": -4.34, "ωB97M-V": -4.35}}, "log10_of_the_desorption_rate_per_s": {"about": "Only an estimate, which takes the binding energy for the barrier. Its prefactor of 1e16 per second is assumed, and could be off by two or three powers of ten. Each 0.1 eV of error in the energy is about another, and r²SCAN+rVV10 mostly binds too strongly, so the true rate is probably higher, and may lie outside the range. A reaction may come first.", "150 °C": {"r²SCAN+rVV10": -17, "range_over_the_functionals": [-17, -10]}, "300 °C": {"r²SCAN+rVV10": -9, "range_over_the_functionals": [-9, -3]}}, "in_r²SCAN+rVV10": {"geometry": {"about": "A bond here is a distance within 0.4 Å of the sum of two covalent radii, or 0.3 Å with H.", "binding": "Its Al is bonded to 1 O of the surface; 1 of its C is bonded to 1 Zn of the surface.", "bonds_to_the_surface": {"adsorbate Al (which had bonds to 3 C) to surface O (which had bonds to 3 Zn)": {"ang": [1.82], "bond_index_ICOBI": [0.6]}, "adsorbate C (which had bonds to 1 C, 2 H and 1 Al) to surface Zn (which had bonds to 3 O)": {"ang": [2.09], "bond_index_ICOBI": [0.27]}}, "height_of_its_lowest_C_over_the_outermost_O_ang": -0.26, "its_most_changed_bonds_free_and_adsorbed_ang": {"Al–C": [[1.963, 2.275], [1.963, 1.952], [1.963, 1.965]], "C–H": [[1.093, 1.107], [1.093, 1.1], [1.092, 1.099], [1.092, 1.099]]}, "angles_free_and_adsorbed_deg": {"at its bonded Al": [[119.9, 120.0, 120.1], [105.2, 106.6, 122.9]]}, "largest_move_in_the_slab_but_for_H_ang": {"Zn": 0.65}, "shortest_distance_to_its_periodic_images_ang": 3.89}, "parts_of_the_energy_eV": {"straining_the_slab": 0.99, "straining_the_adsorbate": 1.51, "between_its_periodic_images_without_the_slab": -0.02, "joining_the_two_in_those_shapes": -5.27}, "rVV10's_term_within_the_whole_eV": -0.7, "bader_charges_e": {"net_on_the_adsorbate's_atoms": 0.31, "at_its_closest_bonds_before_and_after": {"adsorbate Al (which had bonds to 3 C)": [2.32, 2.41], "surface O (which had bonds to 3 Zn)": [-1.22, -1.44], "adsorbate C (which had bonds to 1 C, 2 H and 1 Al)": [-0.7, -0.56], "surface Zn (which had bonds to 3 O)": [1.28, 1.2]}}, "dipole_of_the_free_adsorbate_debye": 0.01, "shift_of_the_vacuum_level_on_adsorption_eV": -0.54, "other_relaxed_structures": [{"binding": "Its Al is bonded to 1 O and 1 Zn of the surface; 1 of its C is bonded to 1 Zn of the surface.", "closest_bonds": ["adsorbate Al (which had bonds to 3 C) to surface O (which had bonds to 3 Zn), 1.81 Å", "adsorbate C (which had bonds to 1 C, 2 H and 1 Al) to surface Zn (which had bonds to 3 O), 2.08 Å"], "energy_from_the_same_zero_eV": -2.78}, {"binding": "Its Al is bonded to 1 O of the surface; 1 of its C is bonded to 1 In of the surface.", "closest_bonds": ["adsorbate Al (which had bonds to 3 C) to surface O (which had bonds to 1 Ga and 1 In), 1.80 Å", "adsorbate C (which had bonds to 1 C, 2 H and 1 Al) to surface In (which had bonds to 4 O), 2.45 Å"], "energy_from_the_same_zero_eV": -2.68}], "structure": {"about": "In Å, from the slab's nearest atom, with z along the outward normal.", "cell_ang": [[10.829, 0.0, 0.0], [0.318, 10.751, 0.0], [0.0, 0.0, 32.0]], "adsorbate": ["Al 0.24 0.29 1.78", "C 0.19 -2.60 2.18", "C 0.92 -1.33 2.64", "H 0.66 -3.52 2.55", "H -0.85 -2.62 2.52", "H 0.18 -2.69 1.09", "H 1.99 -1.41 2.39", "H 0.89 -1.25 3.73", "C -2.93 1.68 2.27", "C -1.92 0.53 2.45", "H -2.52 2.51 1.67", "H -3.86 1.29 1.81", "H -3.26 2.12 3.21", "H -1.18 0.90 3.18", "H -2.39 -0.29 3.00", "C 2.41 2.10 1.30", "C 1.06 2.06 2.03", "H 3.08 1.32 1.69", "H 2.27 1.93 0.22", "H 2.93 3.06 1.39", "H 0.42 2.87 1.66", "H 1.21 2.29 3.09"], "nearest_atoms_of_the_slab": ["O 0.00 0.00 0.00", "Zn -1.98 -0.42 0.60", "Zn -4.03 2.12 -0.24", "In -0.33 5.01 0.46", "Ga 4.46 0.12 -0.23", "O 2.07 3.64 -1.87", "O 1.61 5.32 0.66", "O -3.69 3.95 -0.37", "O 4.95 1.85 -0.57", "O -0.89 3.45 -0.79", "O -2.14 -4.98 1.56", "O 4.85 -0.91 1.23", "Zn 1.33 -0.25 -1.44", "O -3.00 -1.98 0.66", "O -2.72 0.80 -0.86", "O 3.21 -0.38 -1.50", "O -1.43 -4.18 -1.01", "Ga -2.67 -3.76 0.36", "Zn -0.80 1.59 -0.84", "O 4.25 4.84 -0.81", "In 4.13 3.14 -2.09", "Ga 2.41 5.25 -0.91", "O 0.31 1.43 -2.45", "In -0.24 -3.39 -2.52", "Ga -4.83 -1.99 0.32", "Ga 0.64 3.22 -2.95", "O 1.65 -4.22 -2.16"]}}, "orbital_levels_from_the_vacuum_eV": {"about": "A thin slab's edges differ from a thick crystal's, and may be those of either face. An empty level within 1.2 eV of the vacuum is left out.", "r²SCAN+rVV10": {"clean_slab_over_the_whole_zone": {"highest_filled": -7.22, "lowest_empty": -5.28}, "free_adsorbate": {"highest_filled": -5.91}, "with_the_adsorbate_on_the_mesh": {"highest_filled": -6.08, "lowest_empty": -4.7, "shares_of_those_on_the_adsorbate": [0.94, 0.02]}}, "HSE06": {"clean_slab_over_the_whole_zone": {"highest_filled": -8.01, "lowest_empty": -4.99}, "free_adsorbate": {"highest_filled": -6.54}, "with_the_adsorbate_on_the_mesh": {"highest_filled": -6.68, "lowest_empty": -4.43, "shares_of_those_on_the_adsorbate": [0.95, 0.02]}}}, "runs_below": "They are those on the slab with its adsorbate, and any that ran out of memory. The references' had like inputs, and are left out with their warnings. The first steps were stopped after six on purpose, which the DFT code can call a failure.", "run_times": ["relaxations with a learned potential, and not DFT (115 atoms): 57 s on one shared H100.", "search for poses with the learned potential PET-MAD-S 1.6.0 and D3 (115 atoms): 1,513 s on 16 vCPUs (AMD EPYC).", "r²SCAN+rVV10 first steps from several poses in the DFT code, 4 runs (115 atoms): 182 to 1,401 s each on 8 vCPUs (AMD EPYC, Intel Xeon).", "r²SCAN+rVV10 relaxation, 6 runs (115 atoms): 99 to 763 s each on 8 vCPUs (AMD EPYC, Intel Xeon).", "r²SCAN+rVV10 single point, 4 runs (115 atoms): 120 to 201 s each on 8 vCPUs (AMD EPYC).", "rev-vdW-DF2 and RPBE single points, 2 runs (115 atoms): 38 to 95 s each on 8 vCPUs (AMD EPYC, Intel Xeon).", "HSE06 single point, 2 runs (115 atoms): 357 to 964 s each on 8 vCPUs (AMD EPYC, Intel Xeon).", "run in the DFT code that needed more memory, 2 runs: 308 to 541 s each on 8 vCPUs (AMD EPYC, Intel Xeon).", "ωB97M-V single point, 2 runs (115 atoms): 589 to 654 s each on 16 vCPUs (Intel Xeon)."]}